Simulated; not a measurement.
{"formula": "Sc2Pt2Sn", "space_group": "P4/mbm", "property": "orbital make-up of the electronic states", "method": {"name": "r²SCAN, with Löwdin's projections of the states", "program": "our DFT code", "known_error": "In our tests on 61 crystals, our DFT code and VASP agreed within 0.05 eV on a centre and 1 point on a share nine times in ten, but another choice of orbitals often changes a share by 10 to 60% of itself, and typically moves a centre by 0.1 eV, or by 0.3 for an early metal's d and 0.7 for a metal's p."}, "notes": ["Our DFT code projects the states on free atoms' orbitals, made orthogonal by Löwdin's method, and our own script averages over energy, so counts and shares are approximate.", "A shell's centre is the mean energy of the middle 80% of its filled states, over all its element's atoms, and its marks are the means around their 10% and 90% points. Its count includes its share of the bonds, so a formally empty shell has one too.", "Energies are from the Fermi level, and states are counted down to −12 eV, or −17 for Sc 3d, Sn 5s and Sn 5p. A shell may have gaps between its marks, so its centre is a mean and needn't be a level. Weight in a distant band can pull a mark far out, and the centre too.", "Densities of states are of both spins, and are converged to about 5%, except beside narrow peaks and in dips. Those at the Fermi level are averaged over about 0.1 eV, so beside a steep edge they take in its tail.", "The rest of the states lies in shells that aren't named, such as most elements' outer s, or in no orbital, as between the atoms. Most metals' empty p shells aren't projected on, so their neighbours' counts and shares take in part of that weight.", "The d shell of Sc is wide enough to take in part of the neighbours' states, so its weight in the filled states and at the Fermi level can be too high.", "These states are calculated without spin–orbit coupling, which would split Pt 5d and Sn 5p."], "structure": {"cell": {"a": 7.56, "c": 3.328}, "sites": [["Sc", "4g", 0.1655, 0.6655, 0], ["Pt", "4h", 0.3686, 0.8686, 0.5], ["Sn", "2b", 0, 0, 0.5]], "relaxed_in": "r²SCAN", "starting_structure": "a calculated one from the Alexandria database"}, "values": {"filled_shells": {"Sc 3d": {"electrons_per_atom": 1.8, "centre_eV": -2.73, "lower_mark_eV": -5.4, "upper_mark_eV": -0.4}, "Pt 5d": {"electrons_per_atom": 9.0, "centre_eV": -3.62, "lower_mark_eV": -4.9, "upper_mark_eV": -2.1}, "Sn 5s": {"electrons_per_atom": 1.5, "centre_eV": -7.69, "lower_mark_eV": -9.5, "upper_mark_eV": -2.5}, "Sn 5p": {"electrons_per_atom": 3.0, "centre_eV": -3.15, "lower_mark_eV": -6.1, "upper_mark_eV": -0.6}}, "states_at_the_fermi_level_per_eV_per_atom": 0.51, "mean_states_per_eV_per_atom_in_ranges_from_the_fermi_level": {"−1.5 to 0 eV": 0.51, "−0.3 to 0 eV": 0.46, "0 to 0.3 eV": 0.44, "0 to 1.5 eV": 0.45}, "shares_at_the_fermi_level_percent": {"Sc 3d": 50, "Sn 5p": 14, "Pt 5d": 13, "Sn 5s": 1, "the rest": 22}, "states_at_the_fermi_level_per_eV_per_atom_of_its_element": {"Sc 3d": 0.64, "Pt 5d": 0.16, "Sn 5s": 0.036, "Sn 5p": 0.36}}, "ground_state": {"method": "r²SCAN", "program": "our DFT code", "energy_above_hull_meV_per_atom": 35, "magnetic_order": "none"}, "notes_on_the_results": {"notes": ["Within 1.5 eV of the Fermi level the density of states, per eV and atom and averaged over about 0.1 eV, is highest (0.64) at −0.75 eV. Within 1.5 eV of the Fermi level it is lowest (0.37) at +0.75 eV."]}, "run_times": {"this_property": ["Our DFT code, r²SCAN single point with density of states (10 atoms, 275 k-points, 1,620-point k-mesh for the density of states): 20 s on 16 vCPUs (AMD EPYC)."]}}